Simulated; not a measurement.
{"film": "amorphous In–Zn oxide (In:Zn = 2:1)", "defect": "an oxygen vacancy", "method": "Plane-wave PAW DFT in VASP 6.6.1, with the potentials In_d, Ga_d_GW, Zn, O and H, at 450 eV, in a periodic amorphous cell of about 72 metal atoms, made self-consistent at the one k-point (¼, ¼, ¼). Each run begins with a rough one in PBEsol, which in a charged cell gives a BRMIX warning, as it starts from neutral atoms. Every run is a single point at a structure that r²SCAN relaxed in our DFT code, in a cell that a learned potential had quenched. A defect's structure is a minimum from a search about one site. It needn't be the lowest there, nor its charge the stable one. The cell has one defect for about 100 O, and a uniform background cancels any charge. Its O are matched to the perfect film's by the least movement, which also names any vacant site, and a distance from the defect is from the nearest of that site and its H. The O K edge is the absorption of X-rays by one O's 1s electron, in the dipole approximation, as the mean of three polarisations. The cell is made self-consistent, without spin, with a whole 1s electron or half of one taken from that O and from the cell, in the meta-GGA r²SCAN or LAK. With that density held, the empty levels are found at four special k-points. A line's energy is its level, plus the cost in total energy of the whole hole in the same functional, plus one constant for each method, which puts crystalline ZnO's highest peak at 537.6 eV, the median of seven published spectra, which span 1.1 eV. Lines are Gaussians, 1 eV wide at half height, and there are no vibrations or excitations of a second electron. Everything is for 528 to 548 eV. The edge is where the cross-section first reaches 0.25 Mb, the mean energy is weighted by it, and a peak is a maximum that stands out by 3% of the highest. An initial-state shift is the depth of r²SCAN's 1s level with no hole, less the mean in the perfect cell. For that, the levels of the half of the atoms that lie furthest from the defect are aligned with the perfect cell's. The O is the hydroxyl's, or at a vacancy the one within 4 Å whose level the vacancy changes most, up or down. It's compared with the O at the same site of the perfect film. A film's spectrum would be the mean over all its O. In, Ga and Zn count as bonded to O within 2.65, 2.35 and 2.5 Å, and to H within 2.45, 2.2 and 2.25, and H to O within 1.3.", "film's_making": "The film is modelled by 8 cubic, periodic and stoichiometric cells of 168 atoms, with no surface and no hydrogen of their own. A learned potential cooled each from a melt, at 30 K/ps from 1,900 to 700 K, at no pressure. Most compositions were cooled more slowly, but those like this one then tend to crystallise. r²SCAN relaxed the cells to zero pressure, though a cube keeps a shear stress of about 1 GPa, and aged them: it put a vacancy (neutral, and +2) or a proton at each O, or a hydride beside each metal atom, relaxed, undid that and relaxed again, and kept any form that was over 0.04 eV lower with no O–O or metal–metal bond. A wider search can still find lower ones. A sputtered or ALD film isn't made so, and its structure may differ.", "known_errors": "At three sites in r²SCAN with a whole hole, a 3×3×3 mesh in place of the four k-points changed the cross-section by 1% on average, and moved the edge and peaks by at most 0.1 eV, though a faint peak can come or go. No larger cell was tried, and no second code has repeated a spectrum.", "lab_check": "Six measured peaks of crystalline β-Ga₂O₃, In₂O₃ and Mg(OH)₂ were compared with our nearest ones. On the scale that we had fixed beforehand, from the highest peaks of ZnO and MgO, r²SCAN's with a whole hole were 1.0 eV off on average, or 30% of the peaks' spacing, which misses our bar of 15%. That matched different peaks of MgO, so after seeing the spectra we set the scale here on ZnO alone. On it the miss is 0.5 eV (15%) with a whole hole in either functional, which is no fresh test. Half a hole does as well on the oxides, but gives no separate first peak in the hydroxide. The heights weren't checked, and we found no measured spectrum of a film like these or of a defect.", "series": "O K edges: oxygen vacancies in amorphous In–Zn oxide (In:Zn = 2:1)", "cell": {"name": "cell 1, site 102", "atoms_with_no_defect": "In48 Zn24 O96", "side_Å": 13.05, "film's_density_g/cm³": 6.48}, "charge": "0", "metals_about_the_vacant_site_in_the_perfect_film": "In3", "atoms_within_4_Å_of_the_defect_or_described_below,_by_their_numbers_in_this_cell,_xyz_in_Å": "the vacant site: 0.00 0.00 0.00; In 28: -1.52 -0.63 0.05; In 22: 0.15 0.41 -1.98; In 35: 0.04 0.84 2.09; O 123: 1.42 -0.77 2.38; O 108: -1.92 -0.60 -2.09; O 136: 1.61 1.97 -1.48; O 103: -1.99 -0.03 2.32; O 155: -0.83 2.65 1.27; O 113: 2.87 -0.78 -0.77; O 121: -1.73 -2.42 1.00; O 73: 2.05 1.80 1.61; O 127: -3.14 0.82 -0.09; O 104: -1.13 2.04 -2.66; In 6: 1.33 3.28 0.38; In 12: 2.99 -1.57 1.24; Zn 61: 3.32 1.10 -1.13; Zn 58: -2.56 2.70 0.35; O 117: 1.00 -0.49 -3.61; Zn 52: -1.69 -2.05 2.95", "about_this_form": ["In r²SCAN this form's highest filled level lies over the conduction edge or within 0.3 eV of it, so in a larger cell the band may take its electrons."], "O": "atom 123", "is": "the most changed O within 4 Å", "neighbours_(and_how_many_O_each_metal_has)": "In at 2.08 Å (6 O), In at 2.10 Å (5 O), In at 2.14 Å (5 O)", "from_the_defect_Å": 2.88, "in_the_perfect_film": "In at 2.06 Å (6 O), In at 2.10 Å (5 O), In at 2.15 Å (6 O)", "moved_from_there_Å": 0.23, "initial-state_shift_in_r²SCAN_eV": -0.03, "of_which_the_change_from_the_perfect_film_eV": 0.18, "absorption_in_the_perfect_film": {"cross-section_in_Mb_at_every_0.5_eV_from_528_eV": {"r²SCAN, whole hole": "0.00 0.00 0.00 0.01 0.03 0.09 0.23 0.44 0.72 0.95 0.99 0.85 0.58 0.41 0.42 0.53 0.62 0.64 0.63 0.61 0.57 0.59 0.66 0.65 0.60 0.52 0.47 0.45 0.45 0.46 0.45 0.42 0.39 0.37 0.35 0.32 0.29 0.27 0.29 0.33 0.33", "r²SCAN, half a hole": "0.00 0.00 0.01 0.02 0.07 0.16 0.28 0.46 0.73 1.01 1.15 0.98 0.65 0.48 0.52 0.65 0.71 0.75 0.75 0.68 0.65 0.72 0.77 0.78 0.76 0.69 0.60 0.56 0.56 0.57 0.56 0.49 0.44 0.43 0.39 0.35 0.32 0.33 0.35 0.35 0.36", "LAK, whole hole": "0.00 0.00 0.00 0.01 0.04 0.11 0.26 0.45 0.72 0.92 0.95 0.85 0.58 0.42 0.43 0.53 0.62 0.62 0.60 0.57 0.53 0.55 0.61 0.61 0.56 0.51 0.48 0.46 0.46 0.47 0.45 0.42 0.38 0.36 0.34 0.31 0.28 0.27 0.29 0.32 0.33"}, "peaks_in_eV_(and_Mb)": {"r²SCAN, whole hole": "532.8 (1.00), 536.3 (0.64), 539.2 (0.66)", "r²SCAN, half a hole": "533.0 (1.15), 536.8 (0.76), 539.4 (0.78)", "LAK, whole hole": "532.9 (0.96), 536.2 (0.63), 539.2 (0.62)"}, "edge_eV": {"r²SCAN, whole hole": 531.05, "r²SCAN, half a hole": 530.88, "LAK, whole hole": 530.98}, "mean_energy_eV": {"r²SCAN, whole hole": 538.24, "r²SCAN, half a hole": 538.29, "LAK, whole hole": 538.21}}, "absorption_with_the_defect": {"cross-section_in_Mb_at_every_0.5_eV_from_528_eV": {"r²SCAN, whole hole": "0.00 0.00 0.00 0.01 0.04 0.12 0.30 0.59 0.86 0.94 0.78 0.67 0.59 0.47 0.44 0.52 0.64 0.63 0.58 0.58 0.58 0.57 0.61 0.60 0.56 0.54 0.51 0.48 0.49 0.50 0.46 0.41 0.37 0.34 0.31 0.28 0.27 0.27 0.28 0.31 0.32", "r²SCAN, half a hole": "0.00 0.00 0.01 0.04 0.09 0.21 0.40 0.64 0.86 0.98 0.96 0.85 0.66 0.52 0.53 0.67 0.74 0.72 0.70 0.68 0.67 0.71 0.71 0.69 0.69 0.69 0.63 0.60 0.63 0.60 0.54 0.47 0.41 0.39 0.36 0.33 0.30 0.31 0.33 0.34 0.35", "LAK, whole hole": "0.00 0.00 0.00 0.01 0.05 0.14 0.33 0.60 0.86 0.90 0.73 0.65 0.59 0.47 0.44 0.53 0.63 0.61 0.56 0.55 0.54 0.54 0.58 0.56 0.53 0.51 0.51 0.49 0.49 0.50 0.46 0.41 0.37 0.33 0.30 0.27 0.26 0.26 0.29 0.31 0.33"}, "peaks_in_eV_(and_Mb)": {"r²SCAN, whole hole": "532.4 (0.95), 536.2 (0.65), 539.1 (0.62), 542.4 (0.51)", "r²SCAN, half a hole": "532.6 (0.98), 536.0 (0.74), 538.7 (0.72), 542.0 (0.63)", "LAK, whole hole": "532.3 (0.92), 536.1 (0.64), 539.1 (0.58)"}, "edge_eV": {"r²SCAN, whole hole": 530.9, "r²SCAN, half a hole": 530.62, "LAK, whole hole": 530.83}, "mean_energy_eV": {"r²SCAN, whole hole": 538.14, "r²SCAN, half a hole": 538.13, "LAK, whole hole": 538.12}}, "change_from_the_perfect_film_eV": {"edge": {"r²SCAN, whole hole": -0.15, "r²SCAN, half a hole": -0.26, "LAK, whole hole": -0.15}, "mean energy": {"r²SCAN, whole hole": -0.11, "r²SCAN, half a hole": -0.17, "LAK, whole hole": -0.09}}, "run_times": ["r²SCAN ground state, with core levels and field gradients, in VASP, 2 runs (167 to 168 atoms): 480 to 677 s each on 16 vCPUs (AMD EPYC).", "r²SCAN single point with a core hole, and its absorption at that density, in VASP, 2 runs (167 to 168 atoms): 1,879 to 3,061 s each on 16 vCPUs (AMD EPYC).", "r²SCAN single point with half a core hole, and its absorption at that density, in VASP, 2 runs (167 to 168 atoms): 1,627 to 1,658 s each on 16 vCPUs (AMD EPYC, Intel Xeon).", "LAK single point with a core hole, and its absorption at that density, in VASP, 2 runs (167 to 168 atoms): 1,978 to 2,726 s each on 16 vCPUs (AMD EPYC).", "LAK ground state, with core levels and field gradients, in VASP, 2 runs (167 to 168 atoms): 837 to 855 s each on 16 vCPUs (Intel Xeon)."]}